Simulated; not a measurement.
{"formula": "Ba2Pd5Si4", "space_group": "Fmmm", "property": "orbital make-up of the electronic states", "method": {"name": "r²SCAN, with Löwdin's projections of the states", "program": "our DFT code", "known_error": "In our tests on 61 crystals, our DFT code and VASP agreed within 0.05 eV on a centre and 1 point on a share nine times in ten, but another choice of orbitals often changes a share by 10 to 60% of itself, and typically moves a centre by 0.1 eV, or by 0.3 for an early metal's d and 0.7 for a metal's p."}, "notes": ["Our DFT code projects the states on free atoms' orbitals, made orthogonal by Löwdin's method, and our own script averages over energy, so counts and shares are approximate.", "A shell's centre is the mean energy of the middle 80% of its filled states, over all its element's atoms, and its marks are the means around their 10% and 90% points. Its count includes its share of the bonds, so a formally empty shell has one too.", "Energies are from the Fermi level, and states are counted down to −12 eV, or −17 for Ba 5p and Si 3p. A shell may have gaps between its marks, so its centre is a mean and needn't be a level. Weight in a distant band can pull a mark far out, and the centre too.", "Densities of states are of both spins, and are converged to about 5%, except beside narrow peaks and in dips. Those at the Fermi level are averaged over about 0.1 eV, so beside a steep edge they take in its tail.", "The rest of the states lies in shells that aren't named, such as most elements' outer s, or in no orbital, as between the atoms. Most metals' empty p shells aren't projected on, so their neighbours' counts and shares take in part of that weight.", "The empty d shell of Ba is projected on for the shares, and not for the counts.", "The d shell of Ba is wide enough to take in part of the neighbours' states, so its weight at the Fermi level can be too high.", "These states are calculated without spin–orbit coupling, which would split Ba 5p."], "structure": {"cell": {"a": 6.13, "b": 11.226, "c": 12.993}, "sites": [["Ba", "8i", 0, 0, 0.3583], ["Pd", "4a", 0, 0, 0], ["Pd", "8e", 0.25, 0.25, 0], ["Pd", "8f", 0.25, 0.25, 0.25], ["Si", "16m", 0, 0.1618, 0.1258]], "relaxed_in": "r²SCAN", "starting_structure": "a calculated one from the Alexandria database"}, "values": {"filled_shells": {"Ba 5p": {"electrons_per_atom": 6.0, "centre_eV": -13.75, "lower_mark_eV": -14.2, "upper_mark_eV": -13.0}, "Pd 4d": {"electrons_per_atom": 9.3, "centre_eV": -3.77, "lower_mark_eV": -5.5, "upper_mark_eV": -2.1}, "Si 3p": {"electrons_per_atom": 3.0, "centre_eV": -3.31, "lower_mark_eV": -6.0, "upper_mark_eV": -0.5}}, "states_at_the_fermi_level_per_eV_per_atom": 0.42, "mean_states_per_eV_per_atom_in_ranges_from_the_fermi_level": {"−1.5 to 0 eV": 0.47, "−0.3 to 0 eV": 0.45, "0 to 0.3 eV": 0.45, "0 to 1.5 eV": 0.39}, "shares_at_the_fermi_level_percent": {"Si 3p": 41, "Pd 4d": 25, "Ba 5d": 20, "the rest": 13}, "states_at_the_fermi_level_per_eV_per_atom_of_its_element": {"Ba 5d": 0.46, "Pd 4d": 0.24, "Si 3p": 0.48}}, "ground_state": {"method": "r²SCAN", "program": "our DFT code", "energy_above_hull_meV_per_atom": 69, "magnetic_order": "none"}, "notes_on_the_results": {"notes": ["Within 1.5 eV of the Fermi level the density of states, per eV and atom and averaged over about 0.1 eV, is highest (0.67) at −0.80 eV. It stays above half of that from −1.13 to +1.08 eV. Within 1.5 eV of the Fermi level it is lowest (0.25) at +1.30 eV.", "The remaining notes are on the crystal's structure and ground state.", "Another structure of this formula, one built by analogy with a form of Ba₂Pd₅Ge₄, in space group Cmce, lies 69 meV per atom below the crystal."]}, "run_times": {"this_property": ["Our DFT code, r²SCAN single point with density of states, 2 runs (11 atoms, 7×7×7 k-mesh, 13×13×13 k-mesh for the density of states): 57 to 82 s each on 16 vCPUs (Intel Xeon).", "Of these, the runs added for the analysis of the shells (methods run: r²SCAN) used 15 vCPU-minutes.", "Of these, the runs added for the analysis of the Fermi level (methods run: r²SCAN) used 22 vCPU-minutes.", "A calculation may also rest on runs that weren't added for it."]}}